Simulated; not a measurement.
{"formula": "C7H8BBrO3", "space_group": "P-1", "property": "effective masses", "method": {"name": "r²SCAN+rVV10 without spin–orbit coupling or phonons, as the bare bands' conductivity masses, averaged over each edge's carriers at 300 K", "program": "The DFT code and BoltzTraP2 26.3.1"}, "notes": ["A carrier's mass is the harmonic mean over directions.", "The distance to the next band is the least at one k-point, among the states within 0.1 eV of the edge.", "Values are capped at 50 mₑ. A heavier mass is only rough, and the interpolation's noise can make it far too light.", "Coordinates of k are in the reciprocal axes of the conventional cell.", "The remaining notes are on the crystal's structure and ground state.", "In a crystal of molecules, the gap in r²SCAN+rVV10 was typically 35 to 45% narrower than by G₀W₀ in our tests."], "structure": {"cell": {"a": 7.395, "b": 7.8, "c": 8.143, "alpha": 69.29, "beta": 70.87, "gamma": 87.76}, "sites": [["C", "2i", 0.0064, 0.2521, 0.321], ["C", "2i", 0.0578, 0.7446, 0.3716], ["C", "2i", 0.067, 0.2203, 0.4753], ["C", "2i", 0.0658, 0.2206, 0.0263], ["C", "2i", 0.1727, 0.6853, 0.6786], ["C", "2i", 0.2349, 0.681, 0.3723], ["C", "2i", 0.2937, 0.6514, 0.5242], ["H", "2i", 0.0139, 0.7693, 0.2515], ["H", "2i", 0.0617, 0.8756, 0.9191], ["H", "2i", 0.0332, 0.3595, 0.9552], ["H", "2i", 0.1836, 0.181, 0.929], ["H", "2i", 0.2229, 0.6662, 0.7943], ["H", "2i", 0.343, 0.1291, 0.2391], ["H", "2i", 0.4343, 0.6076, 0.523], ["H", "2i", 0.4168, 0.0401, 0.6492], ["B", "2i", 0.2617, 0.1398, 0.487], ["O", "2i", 0.1314, 0.2157, 0.1744], ["O", "2i", 0.3008, 0.105, 0.6469], ["O", "2i", 0.3924, 0.1024, 0.3416], ["Br", "2i", 0.4024, 0.6384, 0.158]], "relaxed_in": "r²SCAN+rVV10", "starting_structure": "a measured one from the Crystallography Open Database"}, "values": {"electron_mass_mₑ": 5.4, "electron_masses_by_direction_mₑ": {"at 6° from a": 2.5, "at 4° from the normal to the ac plane": 8.4, "at 24° from the normal to the ab plane": 23}, "electron_density_of_states_mass_mₑ": 7.4, "effective_density_of_conduction_states_at_300_K_per_cm3": 5e+20, "conduction_bottom_at": "zone-boundary point k = (0, 0.5, 0)", "distance_to_the_next_conduction_band_eV": 0.08, "hole_mass_mₑ": 6.2, "hole_masses_by_direction_mₑ": {"at 10° from [01−1]": 3.1, "at 16° from [1−1−1]": 6.9, "at 14° from [110]": "over 50"}, "hole_density_of_states_mass_mₑ": 8.2, "effective_density_of_valence_states_at_300_K_per_cm3": 5.9e+20, "valence_top_at": "zone-boundary point k = (0, 0.5, 0.5)", "distance_to_the_next_valence_band_eV": 0.1}, "ground_state": {"method": "r²SCAN+rVV10", "program": "dft", "energy_above_hull_meV_per_atom": 222, "magnetic_order": "none"}, "notes_on_the_results": {"notes": ["Holes, whose edge lies at the zone-boundary point k = (0, 0.5, 0.5): 3.07 mₑ at 10° from [01−1], 6.87 at 16° from [1−1−1] and 71 at 14° from [110], with a harmonic mean of 6.17. Their density-of-states mass, with all bands and valleys, is 8.17 mₑ. At the edge's own wavevector, the next band lies 0.27 eV lower. Among the states within 0.1 eV of the edge, that vertical distance falls to about 0.10 eV.", "The remaining notes are on the crystal's structure and ground state.", "Its volume ends 6% smaller than in the measured structure from which it began. The calculation leaves out thermal and zero-point expansion."], "on_the_method": {"known_error": "We have no test on crystals of molecules or on bands as narrow as its electrons' and holes', whose masses depend strongly on the functional, and whose real carriers often hop as small polarons."}}, "run_times": {"this_property": ["r²SCAN+rVV10 single point with band energies, 6 runs (40 atoms, 3×3×3 k-mesh): from 7 s (bands at 2 k-points) to 34 s (bands at 320 k-points) on 16 vCPUs (AMD EPYC), summing to 1.9 min.", "BoltzTraP2, band interpolation and Boltzmann transport (40 atoms, 4 bands, 399 irreducible k-points): 4 s on 4 vCPUs (Intel Xeon).", "Together these used 30 vCPU-minutes."]}}